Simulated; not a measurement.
{"formula": "SiC", "crystal": "3C-SiC", "space_group": "F-43m", "property": "how much a point defect lowers the lattice thermal conductivity", "of": {"defect": "Al on C's site", "site": "4c (0.25, 0.25, 0.25)", "charge": 3, "unpaired_electrons": 2, "guest's_distance_from_that_site_in_r²SCAN_Å": 1.45, "masses_amu": {"Al": 27.0, "C": 12.0}, "1e20_per_cm3_as_percent_of_the_atoms": 0.1}, "series": ["Defects on C's site in 3C-SiC, at a charge of +3, as scatterers of heat", "Al on C's site in 3C-SiC, at each charge, as a scatterer of heat", "Al on C's site in different crystals, at a charge of +3, as a scatterer of heat"], "method": {"programs": "VASP 6.6.1 for the forces, phono3py 4.13 for three-phonon scattering and the Boltzmann equation, FourPhonon 1.3 for four-phonon scattering, and our own scripts for the sum over the three lowest branches, isotope scattering (by Tamura's formula), relaxations, force constants and T-matrix", "steps": ["The defect's spin and starting structure were taken from a separate search of ours in VASP, among several structures. By that search's energies in r²SCAN, set against HSE06's band edges, this is its stable charge for Fermi levels from 0.39 to 0.8 eV above the valence-band top, in a gap of 2.23 eV.", "It was relaxed in r²SCAN in supercells of 64 and 216 sites, and from r²SCAN's structure in HSE06 and in PBEsol in 64, each at that method's own lattice constants, in a uniform background charge, with its spin held. Since one k-point can distort a defect in the small supercell, r²SCAN relaxed it there with 4 symmetric ones, and the force that one alone then leaves was taken out of the other two methods' relaxations. Its distances and stretching constants are given for the large supercell in r²SCAN, and for the small one in the other two. ", "In each of those, force constants were calculated for the guest and its first neighbours, and for any far-moved or spin-bearing atoms and their neighbours, by moves of ±0.02 Å, with symmetry used for equivalent atoms. In r²SCAN's small supercell that was done for the nearest 20 atoms, out to about the second neighbours, and every method takes the outer ones' part from there. HSE06 and PBEsol take the change from the small supercell to the large one from r²SCAN. Further out, to about 8 Å, the change in the force constants comes from the defect's strain and the pure crystal's third-order constants.", "Each phonon's rate of scattering is the T-matrix's, which holds to all orders for one defect in an endless crystal (after Mingo and others, 2010). It's averaged over the defect's orientations, multiplied by the concentration, and added to the phonon's other rates. A rate that is given for a frequency is a weighted mean over the phonons within about 12% of it, each scaled to it as the fourth power (or within about 20% and as the square, for the pure crystal's). So near a sharp resonance it can be far from the rate at that very frequency. Mass and bonds interfere, so their separate parts don't add up to the whole. A resonance here is a frequency at which one scattering channel's phase shift rises through an odd multiple of π/2, where that channel scatters as strongly as it can. It may be sharp or very broad, and is counted only if the shift goes on by at least 0.1π before it falls back. The shifts are found with the crystal's spectrum smoothed over about 0.2% of its highest frequency, so a resonance that needs a sharper feature of that spectrum, such as a flat band's edge, isn't counted. In 200 tests on coarser grids of frequencies and wavevectors, 96% gave the same result within 3%. In the others the lowest resonance moved by up to 60%, or was found on only one grid.", "The pure crystal was relaxed in each method, at 0 K and with no thermal expansion. HSE06's was relaxed in r²SCAN with the hybrid's change in the forces and stress added, as found in a supercell of 64 atoms.", "Its harmonic force constants come from moving each atom by ±0.02 Å, in r²SCAN in a supercell of 216 atoms. HSE06's and PBEsol's are those, plus the method's own difference from r²SCAN in 64 atoms. Each supercell has one k-point, away from Γ, and a cutoff of 420 eV. The dipoles' long-range part has VASP's Born charges in PBEsol, and the electronic permittivity in r²SCAN from our DFT code. It's multiplied by 1.02 in HSE06 and 0.92 in PBEsol, as fitted to their distant force constants.", "Its third- and fourth-order constants were fitted to the forces in small, randomly shaken supercells, in r²SCAN and in PBEsol. HSE06 has no fit of its own. It takes r²SCAN's, with the third order multiplied by 1.02, the ratio of the two methods' cubic forces in one shaken supercell.", "The conductivity is the lattice's alone, with three-phonon, four-phonon and natural isotope scattering, and is a mean over directions unless one is named. Relaxation times were summed over a mesh of 29,791 wavevectors, except in the three lowest branches, which our own script summed over 6,000 distinct ones that crowd towards Γ. There the three- and four-phonon rates are interpolated, with the three-phonon ones near Γ calculated on meshes two and four times as fine. For longer waves than were calculated, both are taken to fall as the square of the frequency. What the full solution of the Boltzmann equation adds to the relaxation times' result was taken from a mesh of 9,261 wavevectors, and the tunnelling between branches was added."], "known_error": "This method missed our pass mark against measurements at 300 K. For 11 impurities that give few free carriers, r²SCAN's added thermal resistivity is typically off by a factor of 1.6, either way, where the mark was 1.5. The worst three are off by 2.5 to 3, and the conductivity itself typically by 22%. Of 21 pairs of their samples that differ clearly, 15 are in the right order. A twelfth impurity gave no result. It's much worse for dopants that give free carriers. For five in Si, 3C-SiC and GaN, the measured added resistivity is typically four times r²SCAN's, and can be far more, probably because the carriers' own scattering is left out. So these values aren't those of a crystal with that many free carriers. The change in the force constants is cut off beyond the nearest atoms, in every method alike. Against r²SCAN's own forces for a frozen sound wave, on ten dopants, that put the bonds' part of the scattering off by about 10% in the middle of the acoustic band, and by a typical factor of 1.5 (2.7 at worst) at the lowest frequencies tested, either way. Against published calculations of 12 defects, r²SCAN's added resistivity is within 40% for nine. For three shallow dopants it's about two to four times smaller than theirs, which we haven't explained."}, "results": {"r²SCAN": {"mean_conductivity_at_300_K_without_free_carriers_W_per_m_K": {"pure": 477, "1e17 per cm³": 474, "1e18 per cm³": 447, "1e19 per cm³": 330, "1e20 per cm³": 154, "1e21 per cm³": 46.1}, "defects_per_cm3_that_lower_it_by": {"a tenth": 1.8e+18, "half": 3.2e+19}, "with_1e20_defects_per_cm3": {"fall_at_300_K_percent": 68, "added_thermal_resistivity_at_300_K_m_K_per_kW": 4.4, "conductivity_at_300_K_with_part_of_the_scattering_W_per_m_K": {"the change of mass alone": 405, "the change of the bonds alone": 159}, "other_conductivities_W_per_m_K": {"at 200 K": {"pure": 921, "with_defects": 212}, "at 400 K": {"pure": 317, "with_defects": 124}, "at 600 K": {"pure": 190, "with_defects": 92.2}, "with boundaries that limit free paths to 20 nm, at 300 K": {"pure": 37.9, "with_defects": 25.1}, "with boundaries that limit free paths to 100 nm, at 300 K": {"pure": 115, "with_defects": 47.2}, "with boundaries that limit free paths to 1000 nm, at 300 K": {"pure": 282, "with_defects": 74.0}}, "below_which_half_of_the_heat_is_carried_by_relaxation_times_at_300_K": {"frequency_THz": {"pure": 5.7}, "free_path_nm": {"pure": 470}}, "mean_scattering_rates_of_phonons_at_300_K_per_ns": {"2 THz": {"by_the_defects": 1.0, "by_their_mass_alone": 0.019, "by_their_bonds_alone": 0.94, "in_the_pure_crystal": 1.9}, "3 THz": {"by_the_defects": 7.6, "by_their_mass_alone": 0.1, "by_their_bonds_alone": 6.6, "in_the_pure_crystal": 9.2}, "4 THz": {"by_the_defects": 54, "by_their_mass_alone": 0.38, "by_their_bonds_alone": 39, "in_the_pure_crystal": 8.1}, "6 THz": {"by_the_defects": 300, "by_their_mass_alone": 2.7, "by_their_bonds_alone": 370, "in_the_pure_crystal": 25}, "8 THz": {"by_the_defects": 210, "by_their_mass_alone": 15, "by_their_bonds_alone": 180, "in_the_pure_crystal": 28}, "12 THz": {"by_the_defects": 180, "by_their_mass_alone": 11, "by_their_bonds_alone": 170, "in_the_pure_crystal": 100}}}, "lowest_resonance": {"frequency_THz": 5.0}, "the_guest's_neighbours": [{"to": "3 C", "distance_Å": 2.06, "stretching_constant_eV_per_Å2": 4.8}, {"to": "3 Si", "distance_Å": 2.28, "stretching_constant_eV_per_Å2": 10.8}, {"to": "1 Si", "distance_Å": 3.48, "stretching_constant_eV_per_Å2": 0.4}], "C's_neighbours_in_the_pure_crystal": [{"to": "4 Si", "distance_Å": 1.89, "stretching_constant_eV_per_Å2": 10.0}], "principal_stiffnesses_against_moving_that_atom_alone_eV_per_Å2": {"Al": [11.9, 21.1, 21.1], "C in the pure crystal": [25.4, 25.4, 25.4]}}, "HSE06": {"mean_conductivity_at_300_K_without_free_carriers_W_per_m_K": {"pure": 517, "1e17 per cm³": 513, "1e18 per cm³": 481, "1e19 per cm³": 346, "1e20 per cm³": 156, "1e21 per cm³": 45.9}, "defects_per_cm3_that_lower_it_by": {"a tenth": 1.6e+18, "half": 2.7e+19}, "with_1e20_defects_per_cm3": {"fall_at_300_K_percent": 70, "added_thermal_resistivity_at_300_K_m_K_per_kW": 4.5, "conductivity_at_300_K_with_part_of_the_scattering_W_per_m_K": {"the change of mass alone": 435, "the change of the bonds alone": 161}, "other_conductivities_W_per_m_K": {"at 200 K": {"pure": 986, "with_defects": 211}, "at 400 K": {"pure": 344, "with_defects": 127}, "at 600 K": {"pure": 207, "with_defects": 95.1}, "with boundaries that limit free paths to 20 nm, at 300 K": {"pure": 39.1, "with_defects": 25.7}, "with boundaries that limit free paths to 100 nm, at 300 K": {"pure": 121, "with_defects": 48.5}, "with boundaries that limit free paths to 1000 nm, at 300 K": {"pure": 305, "with_defects": 75.6}}, "below_which_half_of_the_heat_is_carried_by_relaxation_times_at_300_K": {"frequency_THz": {"pure": 5.8}, "free_path_nm": {"pure": 510}}, "mean_scattering_rates_of_phonons_at_300_K_per_ns": {"2 THz": {"by_their_mass_alone": 0.019, "in_the_pure_crystal": 1.9}, "3 THz": {"by_their_mass_alone": 0.11, "in_the_pure_crystal": 8.5}, "4 THz": {"by_their_mass_alone": 0.38, "in_the_pure_crystal": 7.4}, "6 THz": {"by_the_defects": 270, "by_their_mass_alone": 2.8, "by_their_bonds_alone": 330, "in_the_pure_crystal": 22}, "8 THz": {"by_the_defects": 210, "by_their_mass_alone": 15, "by_their_bonds_alone": 190, "in_the_pure_crystal": 28}, "12 THz": {"by_the_defects": 180, "by_their_mass_alone": 11, "by_their_bonds_alone": 170, "in_the_pure_crystal": 91}}}, "lowest_resonance": {"frequency_THz": 4.9}, "the_guest's_neighbours": [{"to": "3 C", "distance_Å": 2.06, "stretching_constant_eV_per_Å2": 4.8}, {"to": "3 Si", "distance_Å": 2.27, "stretching_constant_eV_per_Å2": 11.3}, {"to": "1 Si", "distance_Å": 3.46, "stretching_constant_eV_per_Å2": 0.4}], "C's_neighbours_in_the_pure_crystal": [{"to": "4 Si", "distance_Å": 1.88, "stretching_constant_eV_per_Å2": 10.5}], "principal_stiffnesses_against_moving_that_atom_alone_eV_per_Å2": {"Al": [11.6, 20.3, 21.4], "C in the pure crystal": [26.1, 26.1, 26.1]}}, "PBEsol": {"mean_conductivity_at_300_K_without_free_carriers_W_per_m_K": {"pure": 463, "1e17 per cm³": 458, "1e18 per cm³": 427, "1e19 per cm³": 306, "1e20 per cm³": 137, "1e21 per cm³": 39.7}, "defects_per_cm3_that_lower_it_by": {"a tenth": 1.4e+18, "half": 2.7e+19}, "with_1e20_defects_per_cm3": {"fall_at_300_K_percent": 70, "added_thermal_resistivity_at_300_K_m_K_per_kW": 5.2, "conductivity_at_300_K_with_part_of_the_scattering_W_per_m_K": {"the change of mass alone": 393, "the change of the bonds alone": 142}, "other_conductivities_W_per_m_K": {"at 200 K": {"pure": 892, "with_defects": 186}, "at 400 K": {"pure": 306, "with_defects": 111}, "at 600 K": {"pure": 182, "with_defects": 83.0}, "with boundaries that limit free paths to 20 nm, at 300 K": {"pure": 37.5, "with_defects": 24.7}, "with boundaries that limit free paths to 100 nm, at 300 K": {"pure": 113, "with_defects": 46.1}, "with boundaries that limit free paths to 1000 nm, at 300 K": {"pure": 279, "with_defects": 70.3}}, "below_which_half_of_the_heat_is_carried_by_relaxation_times_at_300_K": {"frequency_THz": {"pure": 5.5}, "free_path_nm": {"pure": 510}}, "mean_scattering_rates_of_phonons_at_300_K_per_ns": {"2 THz": {"by_the_defects": 1.5, "by_their_mass_alone": 0.022, "by_their_bonds_alone": 1.4, "in_the_pure_crystal": 2.6}, "3 THz": {"by_the_defects": 13, "by_their_mass_alone": 0.12, "by_their_bonds_alone": 11, "in_the_pure_crystal": 8.7}, "4 THz": {"by_the_defects": 150, "by_their_mass_alone": 0.45, "by_their_bonds_alone": 82}, "6 THz": {"by_the_defects": 230, "by_their_mass_alone": 3.5, "by_their_bonds_alone": 260, "in_the_pure_crystal": 25}, "8 THz": {"by_the_defects": 190, "by_their_mass_alone": 17, "by_their_bonds_alone": 180, "in_the_pure_crystal": 32}, "12 THz": {"by_the_defects": 200, "by_their_mass_alone": 9.2, "by_their_bonds_alone": 180, "in_the_pure_crystal": 100}}}, "lowest_resonance": {"frequency_THz": 4.5}, "the_guest's_neighbours": [{"to": "3 C", "distance_Å": 2.07, "stretching_constant_eV_per_Å2": 4.7}, {"to": "3 Si", "distance_Å": 2.28, "stretching_constant_eV_per_Å2": 10.4}, {"to": "1 Si", "distance_Å": 3.45, "stretching_constant_eV_per_Å2": 0.2}], "C's_neighbours_in_the_pure_crystal": [{"to": "4 Si", "distance_Å": 1.89, "stretching_constant_eV_per_Å2": 10.1}], "principal_stiffnesses_against_moving_that_atom_alone_eV_per_Å2": {"Al": [10.2, 19.4, 19.7], "C in the pure crystal": [24.3, 24.3, 24.3]}}}, "structure": {"host": {"cell_in_Å": {"r²SCAN": {"a": 4.354}, "HSE06": {"a": 4.344}, "PBEsol": {"a": 4.358}}, "sites_in_r²SCAN": [["Si", "4a", 0.0, 0.0, 0.0], ["C", "4c", 0.25, 0.25, 0.25]], "starting_structure": "a measured one from the Crystallography Open Database"}, "the_guest's_place_in_r²SCAN_as_fractions_of_the_cell": [0.442, 0.442, 0.441], "nearby_atoms_in_r²SCAN_in_Å_from_the_guest_with_x_along_a_and_y_in_the_plane_of_a_and_b": [["Al", 0.0, 0.0, 0.0], ["C", 1.33, 1.33, -0.82], ["C", 1.33, -0.83, 1.33], ["C", -0.83, 1.33, 1.33], ["Si", 0.36, 0.36, -2.22], ["Si", 0.35, -2.22, 0.35], ["Si", -2.22, 0.35, 0.35], ["Si", 2.54, 0.25, 0.25], ["Si", 0.25, 0.25, 2.55], ["Si", 0.25, 2.54, 0.25]]}, "notes": {"on all the methods": ["These values are for this defect alone, spread at random, with no clusters or precipitates. The higher concentrations may be far more than the crystal can dissolve.", "A charged defect comes with free carriers or with other defects that balance its charge, and their own scattering is left out, as is any heat that carriers conduct. For a shallow dopant, the free carriers can scatter more than the dopant does.", "The charge's pull on the ions is included only within the supercell. In 16 tests in r²SCAN, carrying it on to 11 Å by Coulomb's law typically raised the added resistivity by about 10% (from −4 to +21%), so it's probably a little low here, unless other charges screen that pull. The rates at the lowest frequencies typically rose by half, and at most nearly threefold, while some others fell. In 56 more tests it moved the lowest resonance by over 10% in about a tenth, and at most by a factor of two.", "Scattering by the defect's spin, or by its hopping between equivalent distortions, is left out.", "In r²SCAN the guest has moved 1.4 Å off the site of the C that it replaces, so it isn't a plain substitution, and is more like an interstitial beside a vacancy.", "In r²SCAN the defect has less symmetry in the small supercell than in the large one. So where HSE06 and PBEsol split neighbours or stiffnesses that are alike in r²SCAN, that's probably their small supercell's doing.", "Spin–orbit coupling is left out.", "In r²SCAN, the added resistivity at 1e20 per cm³ changes by 6.9% without the finest mesh of wavevectors, by relaxation times, and by 2.7% if the second neighbours' own force constants come from the strain alone.", "In the small supercell, one k-point leaves a force of up to 0.23 eV/Å in r²SCAN on the structure that was relaxed with several. So the defect feels its periodic images strongly there, and the other methods' differences from r²SCAN are less sure.", "The pure crystal's own force constants and scattering rates were calculated once beforehand, in 93 core-hours, which the runs below leave out.", "VASP prints its BRMIX warning once in a charged cell's first, rough run, since that starts from neutral atoms' density. That one is harmless."]}, "run_times": ["r²SCAN relaxation in VASP, 3 runs (64 to 216 atoms): 802 to 2,078 s each on 32 vCPUs (AMD EPYC, Intel Xeon).", "r²SCAN relaxation in VASP (64 atoms): 84 s on 16 vCPUs (Intel Xeon).", "r²SCAN force constants in VASP, 3 runs (64 atoms): 241 to 1,730 s each on 16 vCPUs (AMD EPYC, Intel Xeon).", "the change in the force constants, and the supercell's stability, 8 runs: 1 to 3 s each on 4 vCPUs (AMD EPYC, Intel Xeon).", "r²SCAN force constants in VASP, 4 runs (216 atoms): 1,617 to 2,443 s each on 32 vCPUs (AMD EPYC, Intel Xeon).", "the T-matrix, and the Boltzmann equation in phono3py, 3 runs: 242 to 451 s each on 16 vCPUs (AMD EPYC, Intel Xeon).", "the scattering's phase shifts, for any resonances, 3 runs: 62 to 100 s each on 16 vCPUs (AMD EPYC, Intel Xeon).", "HSE06 relaxation in VASP (64 atoms): 378 s on 16 vCPUs (Intel Xeon).", "HSE06 single point, with the orbitals' phases, in VASP (64 atoms): 164 s on 16 vCPUs (Intel Xeon).", "HSE06 force constants in VASP, 2 runs (64 atoms): 764 to 2,034 s each on 16 vCPUs (AMD EPYC, Intel Xeon).", "PBEsol relaxation in VASP (64 atoms): 109 s on 16 vCPUs (AMD EPYC).", "PBEsol force constants in VASP (64 atoms): 580 s on 16 vCPUs (AMD EPYC)."]}